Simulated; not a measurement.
{"formula": "Eu2Fe2Ge2C", "space_group": "C2/m", "property": "Bader charges", "method": {"name": "r²SCAN, with Bader's analysis of the density", "program": "our DFT code", "known_error": "In our tests on over 100 crystals, our DFT code's and VASP's mean charges of an element differed by 0.01 e in the median, and by about 0.3 e at most, in perchlorates, where our DFT code's match a calculation with all the electrons."}, "notes": ["A Bader charge is not an oxidation state: in a salt it's usually smaller, and in an alloy it also counts how the atoms share the space.", "Our own script averages the atoms' charges, and gives any maximum of the density on a bond between two like atoms of a non-metal or metalloid to those atoms.", "Electrons between the atoms, as in an electride, count as an atom's unless the density has a maximum there.", "The remaining notes are on the crystal's structure and ground state.", "r²SCAN puts Eu's filled 4f levels too high, which narrows the gap of a compound of divalent Eu or closes it, and its volume can be 5% too small. It also binds trivalent Eu too weakly, by about 0.6 eV for each Eu atom beyond its usual error, in our test against measurement. r²SCAN puts the magnetic metals Cr, Fe and Co too low in energy beside many of their compounds, so one that has been made can seem unstable, most of all where that element is among its competing phases.", "r²SCAN can give a metal moments that are too large, or that the real one lacks, and can choose the wrong order."], "caution": "The crystal's structure or ground state is in some doubt; see the notes after the results.", "values": {"mean_charges_e": {"Eu": 1.38, "Fe": 0.2, "Ge": -0.9, "C": -1.35}, "mean_basin_volumes_Å3": {"Eu": 19.1, "Fe": 13.8, "Ge": 23.5, "C": 14.1}}, "structure": {"cell": {"a": 11.103, "b": 4.121, "c": 7.15, "beta": 129.24}, "sites": [["Eu", "4i", 0.4405, 0, 0.7056], ["Fe", "4i", 0.1918, 0, 0.0866], ["Ge", "4i", 0.1706, 0, 0.7282], ["C", "2a", 0, 0, 0]], "relaxed_in": "r²SCAN", "starting_structure": "a calculated one from the Open Quantum Materials Database"}, "ground_state": {"method": "r²SCAN", "program": "our DFT code", "energy_above_hull_meV_per_atom": 84, "magnetic_order": "ferrimagnetic", "kind_of_order_is_decided_in_this_method": false}, "notes_on_the_results": {"notes": ["The remaining notes are on the crystal's structure and ground state.", "The magnetic order is undecided, since the lowest states are too close to rank with confidence.", "In its magnetic order, a distortion shifts atoms by up to 0.02 Å, which is averaged out in the structure that is given."]}, "run_times": {"this_property": ["Our DFT code, r²SCAN single point with Bader charges (7 atoms, 768 k-points, spin-polarised): 2.6 min on 16 vCPUs (Intel Xeon)."]}}